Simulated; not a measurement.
{"material": "amorphous SiO₂/largely crystalline HfO₂ with an oxide layer of 50% In and 50% Nb, at 10.9×10¹⁴ cations/cm²", "family": "thinner and thicker dipole layers between amorphous silica and largely crystalline hafnia", "design": {"dopant": "Nb", "codopant": "In", "share": 50, "cations": 12}, "added_cations_1e14_per_cm2": {"In": 5.44, "Nb": 5.44}, "method": "Learned potentials made this structure. NEP89 quenched the two films, and PET-MAD relaxed them, and then, with every mass set to 25 u, melted the middle of the stack at 5000 K, held it at 3200 K for 4.5 ps, cooled it to 1400 K in 9 ps and then to 100 K, and relaxed it. r²SCAN at 500 eV (PAW, Γ point, dipole correction) then relaxed it for up to 12 steps, towards 0.12 eV/Å. Atoms tagged 0 stayed where the potentials put them, and those tagged 2 moved as one body. The undoped stacks' and crystalline oxides' values were calculated beforehand in the DFT code, with the same PAW files. A threshold shift is the vacuum step of a blank, which is the same stack with a layer of HfO₂, less this stack's. The blank's layer has as many cations as this one. What HSE06 adds to the blank is taken from a blank with eight. No cell was tested for whether bonds still join the silica to the hafnia.", "check_against_measurements": "At this dose the method failed its check. With La, Al and Y, mean shifts from the blank were 0.37 V off, where predicting no shift gives 0.29, though the three came out in the measured order. From the stack with no layer, which wasn't the check's zero, they were 0.20 V off. The measured values were interpolated or scaled from other doses, and the other elements and quantities are unchecked at this one. No measured shift was compared for In. No measured shift was compared for Nb.", "limits": "There is no silicon channel, gate metal or fixed charge, and the layer was put at the interface by hand. The potentials have no explicit long-range electrostatics. PET-MAD's energies favour large dipoles more than r²SCAN's do, so it probably exaggerates differences between layers. The slab's free faces can set its gap. The melt's height is fixed by an assumed volume for each oxide, which the added thickness mostly repeats.", "note": "This is one small glass. Its step scatters from glass to glass by 0.6 to 1.2 V, depending on the layer, so only the mean of many is a prediction. A state's shares are as the DFT code divides it among the atoms, and another division would give other shares.", "zero_of_the_shifts": "The blank only adds HfO₂ to HfO₂, which should shift nothing, yet its vacuum step lies 0.41 ± 0.05 V from that of the stack with no layer, for an unknown cause. So the zero of these shifts is unsure by about that much, and those from the blank were mostly more negative than the measured ones. This layer's mean shift is negative from the blank and positive from the stack with no layer, so the calculation doesn't show which way it moves a threshold.", "threshold_shift_of_all_cells_V": {"mean": -0.185, "standard_error": 0.071, "cells": 127, "mean_from_the_stack_with_no_layer": 0.226}, "r2SCAN": {"vacuum_step_hafnia_less_silica_eV": -1.144, "slab_gap_eV": 3.2, "highest_filled_state_shares": {"O": 0.95, "Si": 0.0, "Hf": 0.05, "Nb": 0.0, "In": 0.0}, "lowest_empty_state_shares": {"O": 0.34, "Si": 0.01, "Hf": 0.02, "Nb": 0.58, "In": 0.05}, "threshold_shift_V": -0.583, "largest_force_left_eV_per_angstrom": 0.094, "dopants": {"In": {"effective_coordination_number": 4.73, "oxygen_bond_angstrom": 2.131, "share_of_its_oxygens_on_Si": 0.29, "share_of_its_oxygens_on_Hf": 0.5}, "Nb": {"effective_coordination_number": 5.24, "oxygen_bond_angstrom": 1.953, "share_of_its_oxygens_on_Si": 0.18, "share_of_its_oxygens_on_Hf": 0.58}}, "Si_O_Si_bridges": 43, "oxygens_on_one_Si": 10, "O_O_bonds": 0}, "structure_from_the_learned_potentials": {"cell_angstrom": [10.5, 10.5, 31.0], "elements": "O O O Si O Si Si Si Si O O O Si O O Si O O Si O Si O O Si O Si O Si O Si O O O O O Si O O Si O Si O O O O O O Si O O O O O O O Si O Si Si Si Si O Si O O O O O Si O O O O Hf O Hf Hf O O O O O O O O O Hf Hf O O O Hf O Hf O O O O Hf O Hf O O O Hf O Hf Hf O O O O Hf Hf Hf O Hf Hf O Hf O O O Hf Hf Hf O O O Hf O Hf O O O O O O O O Hf O O O Nb O Nb O O O O In O O O O O O In In O In O O In O O O O O O In O Nb O Nb O O Nb Nb", "tags": "101001111001011111000011000010001111110101010010000100011110101101010100221221221222211121211122222122112111212212211112111122121221112121111222111111111111111111111111111111111111", "positions_angstrom": [[2.636, 5.545, 10.412], [8.64, 5.703, 7.661], [2.051, 9.742, 9.321], [5.654, 4.928, 6.852], [6.681, 10.021, 8.961], [5.424, 0.46, 8.89], [0.845, 2.661, 10.996], [1.192, 7.957, 12.924], [1.599, 4.856, 9.362], [6.353, 4.644, 8.298], [8.553, 8.902, 7.543], [1.936, 2.888, 12.132], [1.719, 0.686, 8.642], [9.561, 0.059, 12.648], [7.057, 6.067, 11.732], [9.49, 9.284, 11.598], [4.861, 2.153, 12.824], [3.279, 7.806, 15.127], [2.967, 1.622, 6.073], [2.766, 3.223, 5.762], [8.082, 9.222, 9.04], [2.188, 3.916, 8.131], [7.472, 7.913, 9.906], [0.242, 5.849, 14.87], [8.873, 7.211, 5.514], [7.969, 4.474, 8.508], [9.904, 9.843, 5.502], [2.728, 4.519, 6.716], [8.032, 3.861, 12.809], [0.227, 0.651, 6.043], [0.451, 7.987, 6.884], [4.494, 1.259, 5.58], [6.096, 3.561, 11.124], [9.193, 9.826, 10.081], [8.279, 4.452, 10.084], [3.294, 8.741, 9.028], [1.368, 1.6, 9.899], [5.789, 8.344, 12.22], [8.563, 2.838, 6.12], [1.176, 4.576, 15.109], [8.208, 5.837, 6.09], [5.183, 1.168, 10.344], [2.876, 1.287, 7.667], [4.366, 9.805, 8.46], [8.455, 3.114, 7.734], [5.592, 3.574, 5.986], [1.683, 8.252, 17.975], [9.53, 8.482, 6.33], [0.432, 0.506, 7.659], [6.58, 5.996, 6.043], [1.726, 0.815, 5.381], [0.408, 8.537, 11.636], [4.114, 5.325, 6.977], [0.811, 6.047, 8.67], [7.326, 1.817, 5.705], [7.071, 7.672, 11.501], [2.882, 10.127, 16.392], [5.871, 2.006, 11.557], [3.456, 6.692, 11.251], [1.43, 6.865, 7.418], [8.83, 1.572, 12.507], [1.761, 5.754, 6.267], [7.389, 4.525, 11.457], [0.544, 4.024, 10.194], [8.563, 4.352, 5.435], [2.688, 7.654, 12.364], [5.712, 1.647, 7.819], [3.956, 7.845, 10.219], [5.797, 2.002, 6.248], [8.383, 8.319, 12.239], [2.737, 7.598, 8.048], [9.898, 2.016, 5.739], [8.17, 3.039, 23.806], [9.644, 10.038, 25.19], [3.711, 0.559, 18.891], [9.646, 3.038, 25.19], [1.806, 8.288, 24.087], [9.49, 1.354, 22.026], [0.44, 4.786, 25.558], [2.92, 6.538, 23.802], [8.809, 6.587, 20.436], [5.64, 6.54, 23.609], [8.498, 1.289, 25.619], [3.247, 4.788, 25.617], [8.168, 6.541, 23.806], [4.099, 1.924, 16.434], [7.937, 4.751, 20.272], [5.452, 9.995, 21.435], [0.439, 8.288, 25.561], [9.376, 4.69, 21.762], [5.639, 10.038, 23.609], [4.754, 0.105, 17.274], [6.66, 4.572, 21.867], [2.328, 8.256, 19.989], [0.393, 3.037, 23.602], [5.688, 1.288, 25.566], [2.922, 3.038, 23.802], [8.499, 8.29, 25.619], [4.393, 3.037, 25.192], [1.242, 10.166, 19.888], [7.057, 1.289, 24.094], [3.246, 1.289, 25.616], [6.41, 3.286, 19.6], [3.642, 3.404, 20.512], [7.058, 4.789, 24.092], [8.97, 10.231, 20.116], [0.021, 6.458, 21.6], [2.721, 1.498, 20.277], [0.39, 10.037, 23.603], [6.905, 8.549, 21.913], [0.391, 6.538, 23.604], [8.5, 4.791, 25.618], [2.268, 3.345, 16.281], [7.055, 8.289, 24.096], [1.809, 4.786, 24.087], [3.653, 3.453, 14.654], [2.332, 4.716, 19.515], [7.546, 1.286, 19.505], [5.044, 8.544, 17.57], [4.39, 10.038, 25.193], [1.517, 8.18, 21.841], [3.307, 0.003, 13.275], [1.458, 4.813, 21.804], [10.481, 3.0, 21.587], [1.808, 1.288, 24.086], [9.644, 6.538, 25.19], [9.511, 8.416, 21.711], [5.688, 4.787, 25.563], [1.009, 2.142, 17.334], [4.391, 6.537, 25.193], [5.643, 3.037, 23.608], [10.486, 10.238, 21.598], [9.012, 4.857, 18.417], [1.53, 1.29, 21.953], [3.246, 8.288, 25.615], [5.661, 5.512, 17.483], [0.439, 1.289, 25.558], [3.557, 6.469, 19.409], [4.227, 1.171, 21.58], [6.593, 9.887, 19.735], [5.425, 2.99, 21.458], [2.918, 10.038, 23.803], [8.168, 10.039, 23.806], [5.687, 8.288, 25.568], [8.073, 8.42, 20.346], [1.123, 9.051, 14.117], [3.841, 1.34, 14.431], [8.973, 2.927, 19.979], [6.308, 1.36, 17.871], [0.443, 6.956, 16.051], [9.319, 3.244, 16.341], [4.46, 8.81, 13.693], [5.145, 10.477, 15.104], [4.372, 5.765, 12.189], [1.91, 1.696, 14.835], [6.727, 1.372, 21.554], [9.087, 1.922, 14.101], [3.434, 3.978, 17.899], [5.469, 3.358, 17.429], [10.283, 10.05, 18.243], [4.04, 8.865, 20.692], [10.278, 6.529, 18.015], [6.625, 6.983, 19.648], [1.036, 6.486, 19.825], [0.248, 0.537, 14.607], [6.71, 3.637, 15.611], [9.204, 8.255, 18.547], [9.131, 1.32, 18.142], [0.142, 9.836, 16.252], [7.315, 1.336, 11.981], [9.86, 2.271, 11.514], [3.516, 4.021, 12.717], [1.013, 4.645, 17.89], [1.9, 8.643, 16.078], [0.583, 6.552, 13.439], [10.057, 3.091, 18.113], [1.106, 2.912, 19.835], [9.142, 5.456, 14.851], [8.322, 3.737, 14.84], [5.205, 6.939, 18.485]]}, "structure_after_r2SCAN": {"cell_angstrom": [10.5, 10.5, 31.0], "elements": "O O O Si O Si Si Si Si O O O Si O O Si O O Si O Si O O Si O Si O Si O Si O O O O O Si O O Si O Si O O O O O O Si O O O O O O O Si O Si Si Si Si O Si O O O O O Si O O O O Hf O Hf Hf O O O O O O O O O Hf Hf O O O Hf O Hf O O O O Hf O Hf O O O Hf O Hf Hf O O O O Hf Hf Hf O Hf Hf O Hf O O O Hf Hf Hf O O O Hf O Hf O O O O O O O O Hf O O O Nb O Nb O O O O In O O O O O O In In O In O O In O O O O O O In O Nb O Nb O O Nb Nb", "tags": "101001111001011111000011000010001111110101010010000100011110101101010100221221221222211121211122222122112111212212211112111122121221112121111222111111111111111111111111111111111111", "positions_angstrom": [[2.778, 5.527, 10.278], [8.64, 5.703, 7.661], [2.101, 9.756, 9.327], [5.654, 4.928, 6.852], [6.681, 10.021, 8.961], [5.418, 0.443, 8.855], [0.969, 2.68, 11.004], [1.269, 7.822, 12.748], [1.631, 4.867, 9.349], [6.353, 4.644, 8.298], [8.553, 8.902, 7.543], [2.151, 2.875, 12.049], [1.719, 0.686, 8.642], [9.695, -0.015, 12.536], [7.199, 5.993, 11.723], [9.586, 9.206, 11.507], [5.025, 2.08, 12.782], [3.366, 7.565, 14.964], [2.967, 1.622, 6.073], [2.766, 3.223, 5.762], [8.082, 9.222, 9.04], [2.188, 3.916, 8.131], [7.521, 7.88, 9.87], [0.315, 5.686, 14.649], [8.873, 7.211, 5.514], [7.969, 4.474, 8.508], [9.904, 9.843, 5.502], [2.728, 4.519, 6.716], [8.132, 3.716, 12.716], [0.227, 0.651, 6.043], [0.451, 7.987, 6.884], [4.494, 1.259, 5.58], [6.185, 3.5, 11.06], [9.227, 9.81, 10.035], [8.362, 4.406, 10.052], [3.33, 8.745, 8.994], [1.395, 1.625, 9.87], [5.891, 8.251, 12.152], [8.563, 2.838, 6.12], [1.233, 4.391, 14.851], [8.208, 5.837, 6.09], [5.188, 1.134, 10.313], [2.876, 1.287, 7.667], [4.382, 9.796, 8.367], [8.455, 3.114, 7.734], [5.592, 3.574, 5.986], [1.78, 8.03, 17.783], [9.53, 8.482, 6.33], [0.432, 0.506, 7.659], [6.58, 5.996, 6.043], [1.726, 0.815, 5.381], [0.489, 8.434, 11.472], [4.114, 5.325, 6.977], [0.811, 6.047, 8.67], [7.326, 1.817, 5.705], [7.18, 7.595, 11.464], [3.006, 9.912, 16.224], [5.977, 1.935, 11.479], [3.595, 6.648, 11.128], [1.43, 6.865, 7.418], [8.926, 1.49, 12.426], [1.761, 5.754, 6.267], [7.481, 4.452, 11.419], [0.622, 4.069, 10.268], [8.563, 4.352, 5.435], [2.772, 7.537, 12.239], [5.712, 1.647, 7.819], [4.066, 7.85, 10.138], [5.797, 2.002, 6.248], [8.493, 8.253, 12.186], [2.737, 7.598, 8.048], [9.898, 2.016, 5.739], [8.298, 2.808, 23.567], [9.772, 9.807, 24.951], [3.861, 0.341, 18.694], [9.773, 2.807, 24.952], [1.934, 8.057, 23.848], [9.613, 1.124, 21.812], [0.567, 4.555, 25.319], [3.047, 6.307, 23.564], [8.927, 6.355, 20.22], [5.768, 6.309, 23.37], [8.626, 1.058, 25.38], [3.375, 4.557, 25.378], [8.296, 6.31, 23.568], [4.211, 1.707, 16.256], [8.058, 4.523, 20.071], [5.582, 9.775, 21.196], [0.567, 8.058, 25.322], [9.504, 4.461, 21.546], [5.767, 9.807, 23.37], [4.9, -0.126, 17.071], [6.781, 4.343, 21.645], [2.46, 8.026, 19.778], [0.521, 2.806, 23.364], [5.816, 1.057, 25.327], [3.05, 2.807, 23.563], [8.627, 8.059, 25.38], [4.521, 2.806, 24.954], [1.374, 9.934, 19.674], [7.185, 1.058, 23.855], [3.374, 1.058, 25.377], [6.523, 3.064, 19.373], [3.759, 3.19, 20.311], [7.186, 4.558, 23.854], [9.087, 10.008, 19.897], [0.137, 6.233, 21.375], [2.856, 1.285, 20.061], [0.518, 9.806, 23.365], [7.029, 8.332, 21.675], [0.519, 6.308, 23.365], [8.628, 4.56, 25.379], [2.34, 3.209, 16.097], [7.183, 8.059, 23.857], [1.936, 4.556, 23.848], [3.793, 3.369, 14.59], [2.463, 4.506, 19.315], [7.661, 1.051, 19.27], [5.189, 8.319, 17.32], [4.518, 9.807, 24.955], [1.652, 7.947, 21.618], [3.48, -0.132, 13.119], [1.587, 4.585, 21.571], [10.598, 2.769, 21.364], [1.935, 1.058, 23.848], [9.772, 6.308, 24.951], [9.641, 8.187, 21.476], [5.816, 4.557, 25.324], [1.129, 1.925, 17.12], [4.519, 6.306, 24.954], [5.771, 2.806, 23.37], [10.603, 10.013, 21.374], [9.191, 4.641, 18.263], [1.649, 1.067, 21.714], [3.374, 8.057, 25.376], [5.756, 5.306, 17.257], [0.567, 1.058, 25.319], [3.679, 6.255, 19.186], [4.351, 0.948, 21.358], [6.709, 9.661, 19.489], [5.546, 2.761, 21.231], [3.046, 9.808, 23.564], [8.295, 9.808, 23.567], [5.815, 8.057, 25.329], [8.194, 8.184, 20.11], [1.249, 8.908, 13.945], [3.951, 1.208, 14.284], [9.077, 2.688, 19.779], [6.448, 1.14, 17.631], [0.564, 6.77, 15.84], [9.435, 3.092, 16.21], [4.575, 8.66, 13.639], [5.267, 10.294, 14.944], [4.531, 5.726, 12.056], [2.031, 1.558, 14.65], [6.846, 1.142, 21.31], [9.122, 1.757, 14.04], [3.546, 3.75, 17.721], [5.562, 3.148, 17.244], [10.416, 9.825, 18.044], [4.182, 8.631, 20.453], [10.407, 6.318, 17.794], [6.754, 6.789, 19.408], [1.147, 6.258, 19.603], [0.365, 0.39, 14.469], [6.797, 3.454, 15.46], [9.322, 8.033, 18.333], [9.263, 1.095, 17.933], [0.259, 9.642, 16.062], [7.436, 1.243, 11.823], [10.017, 2.254, 11.558], [3.71, 4.0, 12.683], [1.155, 4.438, 17.648], [2.001, 8.448, 15.891], [0.628, 6.417, 13.226], [10.186, 2.865, 17.946], [1.222, 2.699, 19.604], [9.216, 5.309, 14.709], [8.414, 3.578, 14.728], [5.322, 6.73, 18.256]]}, "run_times": ["melt and quench of 2 cells with the learned potential PET-MAD, 64 runs (180 atoms): 2,372 to 5,645 s each on 4 vCPUs (AMD EPYC, Intel Xeon).", "r²SCAN relaxation, 128 runs (180 atoms): 135 to 1,018 s each on 16 vCPUs (AMD EPYC, Intel Xeon).", "HSE06 single point, 4 runs (180 atoms): 771 to 895 s each on 16 vCPUs (AMD EPYC)."]}